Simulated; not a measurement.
{"subject": "Diffusion of one Hf adatom at a close-packed step of Fe(110)", "series": ["Adatoms at a close-packed step of Fe(110), in which the adatom changes", "Hf adatoms at a close-packed step of metals' bcc (110) faces, in which the substrate's metal changes"], "substrate": "The cell has Fe₈₀ and one adatom, in 9.91 × 10.70 Å at 90°, and is 24.0 Å high. It was cut from the bcc crystal (a = 2.861 Å in RPBE), with close-packed rows along x, and its lowest 40 atoms are held. The slab is the vicinal (5 4 1) face, whose straight steps have no kinks and lie only four or five rows apart. In RPBE the slab's moments of over 0.3 μB are all parallel. The clean slab was relaxed in each semilocal method, also from one random shake, which found nothing lower by over 0.02 eV. No other reconstruction was tried, whatever the real face does.", "method": {"RPBE": "Plane-wave PAW in the DFT code, with a cutoff of 420 eV (the middle of a smooth one), 3 × 3 k-points centred on Γ, Gaussian smearing of 0.15 eV extrapolated to zero, and a dipole correction. Spin is collinear, with a free moment. Each site and saddle is converged to 0.03 eV/Å on DFT's own forces, and each saddle's DFT curvature along its path is negative or nearly zero, unless a doubt says otherwise. Forces had an SCF tolerance of 1e-6 eV an atom, which is looser than the default. Each energy had the default, and the program's search for lower electronic states. In a magnetic slab that search keeps the order of the slab's moments.", "r²SCAN+rVV10": "Converged in the same way at its own lattice constant (-0.2%), with a cutoff of 510 eV. Its points began at RPBE's, and it had no search of its own for other sites or paths.", "search": "The learned potential PET-OMat-S v1.0.0, corrected to this case's 37 RPBE points, proposed the structures. From 20 unlike places it found 6 sites and traced 9 paths between sites, and 1 exchange with one surface atom, of which DFT followed the lowest if it came within about 0.6 eV of the hops. Every energy here is DFT's, but which sites a saddle joins, and the stability of each point in other directions, rest on that corrected potential.", "left_out": "The energies have no zero-point or thermal part, and no spin–orbit coupling. The cell is neutral, and the surface has no defects but those named."}, "known_errors": ["Against 5 measured barriers along steps, r²SCAN+rVV10's median error is 35% (0.27 eV), and against 10 measured Ehrlich–Schwoebel barriers it is 0.15 eV (120% of their mean size), with 0.68 eV the worst. PBEsol's are 39% and 136%, and RPBE's 30% and 98%. Always guessing the median measured value would err by 18% and 0.05 eV (44%), so both miss our marks. It was noticed afterwards that one measured descent probably counts from a trap at the step's brink. Counted so, r²SCAN+rVV10's median error falls to 0.10 eV (85%), which still misses. Real steps have kinks, at which descent can be easier. On flat faces, mostly of metals, r²SCAN+rVV10's barriers have a median error of 26% against 87 measurements, which misses our mark of 20%.", "Against 26 measured adsorption energies of metal atoms, nearly all on metals, r²SCAN+rVV10's median error is 26% (0.53 eV; always guessing the measured median gives 15%), and it binds too strongly in 21. That misses our mark of 10%.", "A harder search from other starts, begun on another potential, was made for 7 random cases of this sort (1 slower one had not ended, and may do worse). It changed none of 27 barriers by over 0.03 eV, and 1 more had a value in only one of the searches. Rearranged structures are only met by chance, and it met one over 0.1 eV below the usual search's lowest in none of those cases.", "In 4 random cases at steps, one more layer with a finer k-mesh and more vacuum changed barriers by a mean of 0.02 eV (4% of their mean size) and at most 0.05 eV, and adsorption energies by a mean of 0.01 eV (1% or less of their mean size) and at most 0.01 eV. It changed one case's Ehrlich–Schwoebel barriers by more, from +0.09 to -0.06 eV by a hop, and from -0.07 to -0.16 by exchange. Wider terraces weren't tried. "], "meanings": "An adsorption energy is from the clean slab and the free atom, and is negative where the atom binds. The terrace's hop runs along the step, between the first and second rows behind the edge's own. A barrier for descending counts from the lowest site at the brink, or from the terrace's if the brink has none. An Ehrlich–Schwoebel barrier is the descent's saddle less that of the terrace's hop. In an exchange the adatom takes the place of an atom of the edge, and pushes it out to the step's foot. Exchange on the terrace and along the foot isn't covered, though on some (100) faces it is the terrace's easier move.", "energies_eV": {"barrier for hopping on the terrace": {"RPBE": 0.167, "r²SCAN+rVV10": 0.201}, "barrier for hopping along the step's foot": {"RPBE": 0.204, "r²SCAN+rVV10": 0.261}, "barrier for descending by a hop": {"RPBE": 1.252, "r²SCAN+rVV10": 1.463}, "Ehrlich–Schwoebel barrier, by a hop": {"RPBE": 1.407, "r²SCAN+rVV10": 1.742}, "barrier for descending by exchange": {"RPBE": 0.347, "r²SCAN+rVV10": 0.347}, "Ehrlich–Schwoebel barrier, by exchange": {"RPBE": 0.501, "r²SCAN+rVV10": 0.625}, "energy at the step's foot, from the terrace": {"RPBE": -0.709, "r²SCAN+rVV10": -0.68}, "adsorption energy at the step's foot": {"RPBE": -6.567, "r²SCAN+rVV10": -7.174}}, "rates_per_second": {"about": "At 25, 100, 250 and 400 °C, for crossing one copy of that saddle from the site that its barrier counts from, by transition-state theory with no tunnelling or recrossing. Every method takes RPBE's prefactors, which treat the adatom alone, on a held slab, as a quantum harmonic oscillator. The prefactors haven't been checked against measurements, and an error of 0.1 eV in a barrier changes a rate 49-fold at 25 °C and 5.6-fold at 400 °C.", "hopping on the terrace": {"prefactor": "9.5e11, 9.5e11, 9.5e11, 9.5e11 (from vibrations of 1.1, 1.4 and 4.4 THz at the site, and 1.7 and 4.6 THz across the saddle)", "RPBE": "1.4e9, 5.3e9, 2.3e10, 5.3e10", "r²SCAN+rVV10": "3.8e8, 1.8e9, 1.1e10, 3.0e10"}, "hopping along the step's foot": {"prefactor": "1.5e12, 1.5e12, 1.5e12, 1.5e12 (from vibrations of 1.5, 2.3 and 3.9 THz at the site, and 2.4 and 3.9 THz across the saddle)", "RPBE": "5.4e8, 2.7e9, 1.6e10, 4.5e10", "r²SCAN+rVV10": "5.9e7, 4.5e8, 4.6e9, 1.7e10"}, "descending by a hop": {"prefactor": "1.1e12, 1.1e12, 1.1e12, 1.1e12 (from vibrations of 0.8, 1.6 and 4.5 THz at the site, and 1.2 and 4.3 THz across the saddle)", "RPBE": "7.6e-10, 1.4e-5, 9.6e-1, 4.7e2", "r²SCAN+rVV10": "2.1e-13, 1.9e-8, 8.9e-3, 1.2e1"}, "descending by exchange": {"prefactor": "9.5e11, 9.5e11, 9.5e11, 9.5e11 (assumed to be that for hopping on the terrace, so these rates may be tenfold off or more)", "RPBE": "1.3e6, 2.0e7, 4.3e8, 2.4e9", "r²SCAN+rVV10": "1.3e6, 2.0e7, 4.3e8, 2.4e9"}}, "sites_and_saddles_in_RPBE": {"terrace site": {"nearest_neighbours_A": "1 Fe at 2.36, 1 Fe at 2.43, 1 Fe at 2.68, 1 Fe at 2.72", "distance_beyond_the_edge's_row_A": -3.59, "height_over_the_edge's_row_A": 1.86, "most_displaced_atom_of_the_slab": "Fe, by 0.13 Å", "adatom's_Bader_charge_e": 0.81, "adatom's_Hirshfeld_moment_muB_along_the_top_layer's": -0.69, "change_in_the_work_function_eV": -0.68, "atoms_around_the_adatom_A": "Hf 0.00 0.00 0.00; Fe 0.82 0.74 -2.09; Fe -0.85 -1.62 -1.61; Fe -1.67 0.71 -1.98; Fe 1.62 -1.56 -1.53; Fe -0.06 3.02 -2.29; Fe 3.25 0.70 -1.91; Fe -0.04 -0.80 -3.80; Fe -3.29 -1.55 -1.49; Fe 0.12 -3.82 -1.11"}, "saddle on the terrace": {"energy_over_the_terrace_site_eV": 0.167, "nearest_neighbours_A": "1 Fe at 2.33, 1 Fe at 2.36", "distance_beyond_the_edge's_row_A": -3.52, "height_over_the_edge's_row_A": 1.86, "most_displaced_atom_of_the_slab": "Fe, by 0.16 Å", "adatom's_Bader_charge_e": 0.81, "adatom's_Hirshfeld_moment_muB_along_the_top_layer's": -0.65, "change_in_the_work_function_eV": -0.67, "adatom's_rough_share_of_the_motion_along_the_path": 0.93, "atoms_around_the_adatom_A": "Hf 0.00 0.00 0.00; Fe -0.41 0.83 -2.13; Fe 0.45 -1.62 -1.66; Fe -1.99 -1.48 -1.52; Fe 2.03 0.76 -1.95; Fe -2.84 0.79 -1.94; Fe 2.88 -1.51 -1.49; Fe 1.22 3.08 -2.33; Fe 1.25 -0.72 -3.79; Fe -1.25 -0.74 -3.79; Fe -1.08 -3.76 -1.15; Fe -1.26 3.13 -2.33"}, "site at the brink": {"energy_over_the_terrace_site_eV": 0.322, "nearest_neighbours_A": "1 Fe at 2.30, 1 Fe at 2.47, 1 Fe at 2.65", "distance_beyond_the_edge's_row_A": -1.84, "height_over_the_edge's_row_A": 1.87, "most_displaced_atom_of_the_slab": "Fe, by 0.21 Å", "adatom's_Bader_charge_e": 0.8, "adatom's_Hirshfeld_moment_muB_along_the_top_layer's": -0.65, "change_in_the_work_function_eV": -0.66, "atoms_around_the_adatom_A": "Hf 0.00 0.00 0.00; Fe 1.02 0.17 -2.05; Fe -1.54 0.12 -1.92; Fe -0.60 -2.12 -1.47; Fe 1.82 -2.03 -1.42; Fe 0.08 2.39 -2.23; Fe 3.45 0.12 -1.82; Fe 0.11 -1.40 -3.69; Fe -3.06 -2.11 -1.46; Fe -2.38 2.41 -2.27; Fe 2.57 2.42 -2.27"}, "saddle of the descent by a hop": {"energy_over_the_terrace_site_eV": 1.574, "nearest_neighbours_A": "1 Fe at 2.18, 1 Fe at 2.45", "distance_beyond_the_edge's_row_A": 0.73, "height_over_the_edge's_row_A": 1.57, "most_displaced_atom_of_the_slab": "Fe, by 0.25 Å", "adatom's_Bader_charge_e": 0.71, "adatom's_Hirshfeld_moment_muB_along_the_top_layer's": -0.45, "change_in_the_work_function_eV": -0.62, "adatom's_rough_share_of_the_motion_along_the_path": 0.81, "atoms_around_the_adatom_A": "Hf 0.00 0.00 0.00; Fe -0.95 0.52 -1.90; Fe 1.61 0.45 -1.78; Fe 0.66 2.70 -2.00; Fe 0.56 -1.14 -3.31; Fe -3.32 0.40 -1.62; Fe -1.83 2.75 -2.03; Fe -1.93 -1.14 -3.35; Fe -0.13 1.23 -3.94"}, "saddle of the descent by exchange": {"energy_over_the_terrace_site_eV": 0.669, "nearest_neighbours_A": "1 Fe at 2.43, 1 Fe at 2.49, 1 Fe at 2.52, 1 Fe at 2.88", "distance_beyond_the_edge's_row_A": -1.08, "height_over_the_edge's_row_A": 1.68, "most_displaced_atom_of_the_slab": "Fe, by 0.77 Å", "adatom's_Bader_charge_e": 0.81, "adatom's_Hirshfeld_moment_muB_along_the_top_layer's": -0.69, "change_in_the_work_function_eV": -0.63, "adatom's_rough_share_of_the_motion_along_the_path": 0.15, "atoms_around_the_adatom_A": "Hf 0.00 0.00 0.00; Fe -1.15 0.90 -1.94; Fe -0.21 -2.13 -1.27; Fe 1.35 0.96 -1.90; Fe 2.15 -1.31 -1.40; Fe -2.53 -1.27 -1.37; Fe 0.44 -0.64 -3.56; Fe 0.44 3.21 -2.24; Fe -3.61 0.93 -1.81"}, "site at the step's foot": {"energy_over_the_terrace_site_eV": -0.709, "nearest_neighbours_A": "1 Fe at 2.45, 1 Fe at 2.52, 1 Fe at 2.58, 1 Fe at 2.73, 1 Fe at 2.83", "distance_beyond_the_edge's_row_A": 2.41, "height_over_the_edge's_row_A": -0.01, "most_displaced_atom_of_the_slab": "Fe, by 0.15 Å", "adatom's_Bader_charge_e": 0.92, "adatom's_Hirshfeld_moment_muB_along_the_top_layer's": -0.59, "change_in_the_work_function_eV": -0.35, "atoms_around_the_adatom_A": "Hf 0.00 0.00 0.00; Fe -0.71 -1.50 -1.80; Fe 0.94 0.85 -2.17; Fe -0.59 2.48 -0.43; Fe -1.56 0.83 -2.07; Fe 1.77 -1.42 -1.69; Fe 1.84 2.33 -0.45; Fe -3.15 -1.41 -1.64; Fe -3.04 2.35 -0.43; Fe 0.16 -3.71 -1.23; Fe 0.13 -0.66 -3.95; Fe 3.39 0.82 -2.10; Fe 0.15 3.16 -2.62"}, "saddle along the step's foot": {"energy_over_the_terrace_site_eV": -0.505, "nearest_neighbours_A": "1 Fe at 2.42, 1 Fe at 2.43, 1 Fe at 2.61, 1 Fe at 2.90", "distance_beyond_the_edge's_row_A": 2.43, "height_over_the_edge's_row_A": -0.01, "most_displaced_atom_of_the_slab": "Fe, by 0.16 Å", "adatom's_Bader_charge_e": 0.91, "adatom's_Hirshfeld_moment_muB_along_the_top_layer's": -0.59, "change_in_the_work_function_eV": -0.34, "adatom's_rough_share_of_the_motion_along_the_path": 0.93, "atoms_around_the_adatom_A": "Hf 0.00 0.00 0.00; Fe 0.59 -1.48 -1.82; Fe -0.29 0.90 -2.24; Fe 0.68 2.48 -0.46; Fe -1.87 -1.41 -1.70; Fe -1.73 2.40 -0.41; Fe 2.15 0.84 -2.05; Fe -2.74 0.85 -2.08; Fe 3.03 -1.43 -1.63; Fe 3.14 2.39 -0.41; Fe -1.04 -3.68 -1.25; Fe -1.09 -0.65 -3.95; Fe 1.43 -3.71 -1.25"}}, "clean_surface": {"work_function_eV": {"RPBE": 4.31, "r²SCAN+rVV10": 4.61}, "largest_Hirshfeld_moment_of_an_atom_muB": {"RPBE": 3.01, "r²SCAN+rVV10": 3.13}}, "free_atom": {"moment_muB": {"RPBE": 2.0, "r²SCAN+rVV10": 2.0}}, "run_times": ["r²SCAN+rVV10 relaxation of a bulk metal in the DFT code (1 atoms): 10 s on 8 vCPUs (AMD EPYC).", "r²SCAN+rVV10 relaxation of a clean slab (80 atoms): 50 s on one H100.", "RPBE relaxation of a bulk metal in the DFT code (1 atoms): 7 s on 8 vCPUs (AMD EPYC).", "RPBE relaxation of a clean slab, 2 runs (80 atoms): 13 to 34 s each on one H100.", "search for sites and paths on the learned potential PET-OMat-S v1.0.0 (81 atoms): 281 s on 8 vCPUs (AMD EPYC).", "RPBE single points that steer the search in the DFT code, 7 runs (81 atoms): 24 to 35 s each on one H100.", "search for sites and paths on the learned potential PET-OMat-S v1.0.0, corrected to the DFT points so far, 5 runs (81 atoms): 237 to 578 s each on 8 vCPUs (AMD EPYC, Intel Xeon).", "RPBE points that settle a minimum, and its search for lower states, in the DFT code, 3 runs (81 atoms): 40 to 44 s each on one H100.", "RPBE points that settle a saddle, and its search for lower states, in the DFT code, 4 runs (81 atoms): 40 to 83 s each on one H100.", "RPBE single point of a clean slab, with the search for lower states, in the DFT code (80 atoms): 22 s on one H100.", "RPBE states of a free atom in the DFT code (1 atoms): 27 s on 8 vCPUs (AMD EPYC).", "RPBE single points for the adatom's vibrations in the DFT code, 6 runs (81 atoms): 30 to 56 s each on one H100.", "r²SCAN+rVV10 single point of a clean slab, with the search for lower states, in the DFT code (80 atoms): 30 s on one H100.", "r²SCAN+rVV10 states of a free atom in the DFT code (1 atoms): 101 s on 8 vCPUs (AMD EPYC).", "r²SCAN+rVV10 points that settle a minimum, and its search for lower states, in the DFT code, 3 runs (81 atoms): 58 to 69 s each on one H100.", "r²SCAN+rVV10 points that settle a saddle, and its search for lower states, in the DFT code, 4 runs (81 atoms): 58 to 74 s each on one H100."]}